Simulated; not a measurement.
{"formula": "YRuO3", "space_group": "Pnma", "property": "a calculation that gave no result", "of": {"calculation": "the phonons' Boltzmann equation", "settings": {"functional": "r2SCAN", "temperature": 300, "grain": 100}}, "method": {"name": "the phonons' Boltzmann equation, for the crystal as relaxed in r²SCAN", "program": "dft"}, "notes": ["Those differ slightly, which adds to the error of any difference between the runs, and can by itself fail a check.", "The remaining notes are on the crystal's structure and ground state.", "r²SCAN can choose the wrong magnetic order, or give one to a crystal that really has none."], "caution": "The crystal's structure or ground state is in some doubt; see the notes after the results.", "structure": {"cell": {"a": 5.897, "b": 7.504, "c": 5.167}, "sites": [["Y", "4c", 0.081, 0.25, 0.4677], ["Ru", "4a", 0, 0, 0], ["O", "4c", 0.4403, 0.25, 0.6303], ["O", "8d", 0.1877, 0.5583, 0.6774]], "relaxed_in": "r²SCAN", "starting_structure": "a calculated one from the Materials Cloud three-dimensional crystals database, as copied in the data set Massive Atomic Diversity"}, "ground_state": {"method": "r²SCAN", "program": "dft", "energy_above_hull_meV_per_atom": 76, "magnetic_order": "antiferromagnetic"}, "notes_on_the_results": {"notes": ["The conductivity isn't settled, since in 4 of the 35 pairs of displaced supercells the electrons settled with other magnetic moments than the crystal's at rest.", "The remaining notes are on the crystal's structure and ground state.", "Without a U, the gap in r²SCAN of a compound with moments on an open d shell can be several times too narrow.", "The ground state leaves out spin–orbit coupling, which is strong on Ru, and can change or remove the moments, and with them the order and any gap."]}, "run_times": {"this_calculation": ["Drawing of randomly displaced supercells: 2 s on 4 vCPUs (AMD EPYC).", "r²SCAN single point, 71 runs (spin-polarised): from 79 s (60 atoms, 36 k-points) to 9.4 min (100 atoms, 18 k-points) on 16 vCPUs, summing to 4.5 h.", "r²SCAN single point, with its SCF unconverged, 3 runs (spin-polarised): from 19 min (80 atoms, 24 k-points) to 37 min (100 atoms, 24 k-points) on 16 vCPUs (AMD EPYC), summing to 82 min.", "r²SCAN single point, 3 runs (spin-polarised): from 38 min (80 atoms, 24 k-points) to 92 min (100 atoms, 24 k-points) on 32 vCPUs, summing to 3.5 h.", "Together these used 206 vCPU-hours."]}}